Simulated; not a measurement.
{"formula": "MgPtZn", "space_group": "Amm2", "property": "optical response and colour of a metal", "method": {"name": "r²SCAN", "program": "dft", "known_error": "In our tests on 21 metals, its reflectance near 633 nm missed the measured one by 4 percentage points in the median, but by 19 to 28 in copper, TiN and AuAl₂, and in an earlier test by 38 in VN."}, "notes": ["The spectrum is that of independent particles, without local fields or spin–orbit coupling. The free electrons' damping isn't calculated, but taken as 0.1 eV. The transitions between bands are smeared by 0.1 eV, and their lifetimes, which would smooth peaks and dips, are left out.", "A reflectance is a flat surface's at normal incidence, and the colour is that of its mirror reflection in daylight. They and ε are means over polarisations. The film is free-standing and has that mean ε, and the sunlight is AM1.5G. The sphere is far smaller than the wavelength, and a value for a range is a mean over photon energy.", "The lowest plasmon is taken as the first energy at which ε₁ rises through zero with an ε₂ under 2, or under 5 if that zero is sharp. The strongest peak of energy loss can lie far higher. Over 8 eV ε₁ often grazes zero, so the plasmon can be many eV wide, and another zero could have counted. Its energy hasn't been tested against measurement."], "values": {"unscreened_plasma_energy_of_free_electrons_eV": 5.96, "least_unscreened_plasma_energy_over_polarisations_eV": 5.1, "polarisation_of_plasmon_and_onset": "along b", "lowest_plasmon_eV": 15.03, "interband_onset_eV": null, "reflectance_percent": {"450 nm": 55, "550 nm": 61, "633 nm": 67, "650 nm": 68}, "permittivity_at_633_nm": {"ε1": -10, "ε2": 16}, "interband_ε2": {"0.5 eV": 78, "0.75 eV": 43, "1 eV": 28, "1.25 eV": 32, "1.5 eV": 25, "2 eV": 15, "3 eV": 9.6, "5 eV": 7.1}, "plasmonic_quality_−ε1/ε2_at_633_nm": 0.66, "colour_CIELAB": {"L*": 83, "a*": 2, "b*": 6, "C*": 6}, "sunlight_absorbed_by_an_opaque_piece_percent": 32, "daylight_through_a_10_nm_film_percent": 29, "width_of_hyperbolic_range_eV": 0.0, "absorption_of_a_small_sphere_in_water_um2_per_um3": {"400 to 700 nm": 21, "700 to 1350 nm": 4.0}, "mean_interband_ε2_from_800_to_2500_nm": 38}, "structure": {"cell": {"a": 4.07, "b": 3.627, "c": 12.377}, "sites": [["Mg", "2a", 0, 0, 0], ["Mg", "2b", 0.5, 0, 0.1826], ["Pt", "2a", 0, 0, 0.33], ["Pt", "2b", 0.5, 0, 0.5193], ["Zn", "2a", 0, 0, 0.6732], ["Zn", "2b", 0.5, 0, 0.8563]], "relaxed_in": "r²SCAN", "starting_structure": "a calculated one from the Open Quantum Materials Database"}, "ground_state": {"method": "r²SCAN", "program": "dft", "energy_above_hull_meV_per_atom": 49, "magnetic_order": "none"}, "notes_on_the_results": {"notes": ["The free electrons' plasma energy is 5.96 eV (5.6 along a, 7.0 along b and 5.1 along c). The plasmon is given for light polarised along b, where the crystal conducts best. That polarisation's ε₁ first rises through zero at 9.50 eV, but with an ε₂ of 2.2 that is too damped to count as a plasmon. With such a loss a zero counts only if its width is under a fifth of its energy, and this one's width is 6.70 eV. The lowest zero that is sharp, or has little loss, is the plasmon at 15.03 eV.", "Up to 8 eV, the mean ε₂ of the transitions between bands has a local peak of 78 at 0.5 eV. For light polarised along b, the ε₂ of the transitions between bands is already over 1 at 0.3 eV, the lowest energy that is looked at, so no onset is given. A clear window, in which it stays under 1 just above the plasmon, is looked for only where the plasmon lies under 5 eV.", "At 633 nm, by axis, ε is −10 + 19i along a, −15 + 9.9i along b and −6.0 + 18i along c. Depending on the polarisation, it reflects 65% along a, 77% along b and 59% along c, a contrast of 17 points by the unrounded values.", "The absorption of a small sphere of it in water has no strong, clear peak between 0.5 and 5 eV, but rises to 73 μm² per μm³ by 5 eV. The sphere's plasmon needs ε₁ near −3.5 and a small ε₂.", "The remaining notes are on the crystal's structure and ground state.", "The crystal lies 49 meV per atom above another structure of this formula, one built by analogy with a form of MgCoZn, in space group Imma."]}, "run_times": {"this_property": ["r²SCAN single point with independent-particle optics (6 atoms, 672 k-points, 336-point k-mesh for the optics, 81 bands, k·p interpolation between the k-points): 92 s on 4 vCPUs (Intel Xeon)."]}}